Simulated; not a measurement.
{"formula": "LaInSn6", "space_group": "P4/mmm", "property": "relaxed structure and formation energy", "method": {"name": "r²SCAN", "program": "dft", "known_error": "On alloys and other crystals with few anions or none in our tests, it missed measured formation enthalpies by 0.05 eV per atom and volumes by 1.5% on average. Its competing phases and elements may have used any of our builds. Put on one zero, their energies agreed within 0.13 meV per atom in nine of ten, but about one magnetic run in fifty ended in another state."}, "notes": ["A learned potential took the relaxation's first steps, and DFT finished it. No distortion of lower symmetry was looked for, except any that an order of spins or orbitals brings, so the crystal may be unstable against one.", "The values with spin–orbit coupling rest on a further run, with no atom moved. All the others leave it out.", "The hull is built from a list of measured and predicted phases of these elements, in the same method. Most of those were relaxed by a learned potential and then loosely by DFT, which in a few left the potential's cell as it was.", "The states at the Fermi level are averaged over about 0.1 eV.", "A label such as Sn1 counts that element's sites, in the structure's order.", "The formation energy is relative to double hcp La, tetragonal In and grey Sn.", "Our list of phases has no other structure of this formula, so none was compared.", "r²SCAN puts grey tin, the reference for Sn, about 0.1 eV per atom too far below white tin, the metal (against the real difference in Mehl et al., arXiv:2010.07168). So a metal's formation energy can be about 0.1 eV too high for each Sn atom, as our fit to measured intermetallics also finds, with a wide scatter. That changes its energy above the hull only where elemental Sn is a competing phase."], "structure": {"cell": {"a": 4.743, "c": 9.754}, "sites": [["La", "1a", 0, 0, 0], ["In", "1b", 0, 0, 0.5], ["Sn", "1c", 0.5, 0.5, 0], ["Sn", "1d", 0.5, 0.5, 0.5], ["Sn", "4i", 0, 0.5, 0.2562]], "relaxed_in": "r²SCAN", "before_relaxation": {"source": "a calculated one from the Alexandria database", "space_group": "P4/mmm", "cell": {"a": 4.764, "c": 9.767}, "sites": [["La", "1a", 0, 0, 0], ["In", "1b", 0, 0, 0.5], ["Sn", "1c", 0.5, 0.5, 0], ["Sn", "1d", 0.5, 0.5, 0.5], ["Sn", "4i", 0, 0.5, 0.2547]]}}, "values": {"formation_energy_eV_per_atom": -0.158, "energy_above_hull_meV_per_atom": 140, "cohesive_energy_eV_per_atom": 3.39, "band_gap_eV": 0.0, "states_at_fermi_level_per_eV_per_atom": 0.42, "unenhanced_sommerfeld_coefficient_mJ_per_K2_per_mol_of_atoms": 0.99, "density_g_per_cm3": 7.31, "volume_Å3_per_atom": 27.43, "magnetic_order": "none", "formation_energy_with_spin_orbit_eV_per_atom": -0.157, "band_gap_with_spin_orbit_eV": 0.0, "states_at_fermi_level_with_spin_orbit_per_eV_per_atom": 0.41, "dimensions_of_bonding": 3, "is_polar": false, "nearest_neighbours_Å": {"In–Sn": 3.35, "La–Sn": 3.35, "Sn–Sn": 3.35}, "neighbours": {"La": "12 Sn (4 at 3.35 and 8 at 3.45 Å) [cuboctahedron]", "In": "12 Sn (4 at 3.35 and 8 at 3.36 Å) [cuboctahedron]", "Sn1": "4 La at 3.35 Å and 8 Sn at 3.45 Å [cuboctahedron]", "Sn2": "4 In at 3.35 Å and 8 Sn at 3.36 Å [cuboctahedron]", "Sn3": "8 Sn (4 at 3.35, 2 at 3.36 and 2 at 3.45 Å), 2 In at 3.36 Å and 2 La at 3.45 Å"}, "lowest_mixture_of_other_formulas": [{"formula": "LaInSn2", "space_group": "P4/mmm", "share_of_atoms": 0.5, "formation_energy_eV_per_atom": -0.595, "structure_is_from": "OQMD"}, {"formula": "Sn", "share_of_atoms": 0.5}], "energy_above_that_mixture_meV_per_atom": 140}, "notes_on_the_results": {"notes": ["No moments survive from a start with parallel spins."]}, "run_times": {"relaxation_and_ground_state": ["The learned potential PET-MAD, first guess at the structure, which DFT may not use (8 atoms): 10 s on 4 vCPUs (AMD EPYC).", "r²SCAN single point, 3 runs (8 atoms): from 7 s (144 k-points, light settings) to 16 s (144 k-points, spin-polarised, light settings) on 4 vCPUs (Intel Xeon), summing to 34 s.", "r²SCAN relaxation (8 atoms, 192 k-points, 6 steps): 24 s on 4 vCPUs (Intel Xeon).", "r²SCAN relaxation (8 atoms, 432 k-points, 6 steps): 15 s on 16 vCPUs (Intel Xeon).", "r²SCAN single point with band energies (8 atoms, 196 k-points, bands at 121 k-points): 11 s on 16 vCPUs (Intel Xeon).", "r²SCAN single point with density of states (8 atoms, 72 k-points, 576-point k-mesh for the density of states): 22 s on 4 vCPUs (Intel Xeon).", "r²SCAN+SOC single point with density of states (8 atoms, 72 k-points, 576-point k-mesh for the density of states): 19 s on 16 vCPUs (Intel Xeon).", "Together these used 18 vCPU-minutes."]}}